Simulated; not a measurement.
{"material": "amorphous SiO₂/largely crystalline HfO₂ with an oxide layer of 75% Y and 25% Lu", "family": "dipole layers between amorphous silica and largely crystalline hafnia", "design": {"dopant": "Y", "codopant": "Lu", "share": 25}, "added_cations_1e14_per_cm2": {"Lu": 1.81, "Y": 5.44}, "method": "Learned potentials made this structure. NEP89 quenched the two films, and PET-MAD relaxed them, and then, with every mass set to 25 u, melted the middle of the stack at 5000 K, held it at 3200 K for 4.5 ps, cooled it to 1400 K in 9 ps and then to 100 K, and relaxed it. r²SCAN at 500 eV (PAW, Γ point, dipole correction) then relaxed it for up to 12 steps, towards 0.12 eV/Å. Atoms tagged 0 stayed where the potentials put them, and those tagged 2 moved as one body. The undoped stacks' and crystalline oxides' values were calculated beforehand in the DFT code, with the same PAW files. A threshold shift is the vacuum step of a blank, which is the same stack with a layer of HfO₂, less this stack's.", "check_against_measurements": "This method missed its check: for six elements, differences between mean shifts were 0.32 V off, where 0.25 was allowed and predicting no change gives 0.44. That supports a large change's direction, and not its size. The other quantities are unchecked. No measured shift was compared for Lu. Measured with Y alone, in other stacks: −0.14 V for 0.1 nm of its oxide, and −0.22 V for 0.7 nm (Zheng et al., IEEE Transactions on Electron Devices, 2022).", "limits": "There is no silicon channel, gate metal or fixed charge, and the layer was put at the interface by hand. The potentials have no explicit long-range electrostatics. PET-MAD's energies favour large dipoles more than r²SCAN's do, so it probably exaggerates differences between layers. The slab's free faces can set its gap. The melt's height is fixed by an assumed volume for each oxide, which the added thickness mostly repeats.", "note": "This is one small glass. Its step scatters from glass to glass by 0.6 to 1.2 V, depending on the layer, so only the mean of many is a prediction. A state's shares are as the DFT code divides it among the atoms, and another division would give other shares.", "zero_of_the_shifts": "The blank only adds HfO₂ to HfO₂, which should shift nothing, yet its vacuum step lies 0.26 ± 0.05 V from that of the stack with no layer, for an unknown cause. So the zero of these shifts is unsure by about that much, and those from the blank were mostly more negative than the measured ones.", "threshold_shift_of_all_cells_V": {"mean": -0.288, "standard_error": 0.077, "cells": 128, "mean_from_the_stack_with_no_layer": -0.024}, "r2SCAN": {"vacuum_step_hafnia_less_silica_eV": -2.254, "slab_gap_eV": 3.439, "highest_filled_state_shares": {"O": 0.94, "Si": 0.02, "Hf": 0.0, "Y": 0.02, "Lu": 0.02}, "lowest_empty_state_shares": {"O": 0.4, "Si": 0.0, "Hf": 0.6, "Y": 0.0, "Lu": 0.0}, "threshold_shift_V": 0.594, "largest_force_left_eV_per_angstrom": 0.67, "dopants": {"Lu": {"effective_coordination_number": 4.7, "oxygen_bond_angstrom": 2.184, "share_of_its_oxygens_on_Si": 0.62, "share_of_its_oxygens_on_Hf": 0.25}, "Y": {"effective_coordination_number": 5.49, "oxygen_bond_angstrom": 2.263, "share_of_its_oxygens_on_Si": 0.41, "share_of_its_oxygens_on_Hf": 0.7}}, "Si_O_Si_bridges": 38, "oxygens_on_one_Si": 20, "O_O_bonds": 0}, "structure_from_the_learned_potentials": {"cell_angstrom": [10.5, 10.5, 29.0], "elements": "O O O O O O Si O O O O Si O Si O O O O O O Si Si O O O Si O O Si Si O O Si O O O Si Si O O O Si O Si O Si O O O O O Si Si Si O O Si Si O Si O Si O Si O O O Si O O O Si O Hf Hf O O Hf O Hf Hf O O Hf O O Hf O O O O O Hf Hf Hf O O O O O O Hf O Hf O O O Hf O Hf O Hf Hf Hf O O Hf O O O O O O Hf O O O O O O O O Hf O O O Hf Hf O O Hf Hf O O Y O O O Y O O Lu Y O O Y Y O O Y O O Lu O", "tags": "01110010100100101010101110010100001011001011010001100111001001001101110112221122112222222111111122212222122211122111112121111222112112212122211111111111111111111111", "positions_angstrom": [[5.513, 0.102, 5.429], [9.611, 0.648, 9.681], [0.666, 2.784, 13.583], [5.766, 7.748, 10.614], [1.048, 9.253, 6.192], [4.401, 6.578, 8.317], [4.35, 3.621, 9.628], [0.268, 1.223, 5.388], [5.438, 9.721, 16.112], [9.171, 1.807, 7.374], [7.974, 6.078, 5.26], [3.494, 2.66, 16.322], [6.774, 4.021, 6.238], [9.333, 6.546, 8.001], [10.343, 0.708, 12.243], [2.059, 8.61, 8.506], [9.374, 8.968, 11.017], [5.366, 3.629, 8.319], [9.081, 6.606, 9.579], [2.837, 3.448, 8.879], [5.236, 9.29, 10.942], [8.251, 4.642, 6.038], [4.34, 4.971, 10.546], [8.129, 8.778, 14.297], [5.781, 7.295, 19.706], [6.03, 10.327, 8.443], [4.247, 4.987, 6.275], [6.127, 10.401, 10.091], [10.263, 1.562, 8.526], [2.037, 8.559, 10.175], [8.074, 7.434, 7.447], [4.642, 2.486, 6.02], [9.298, 1.867, 5.754], [9.106, 3.44, 5.316], [1.334, 9.964, 10.599], [2.879, 0.58, 5.928], [3.924, 10.227, 16.359], [10.073, 3.814, 14.212], [4.71, 0.629, 7.902], [7.489, 8.835, 5.333], [2.422, 0.723, 13.163], [4.408, 0.924, 6.312], [0.832, 7.412, 10.312], [1.184, 1.602, 12.566], [7.22, 0.104, 7.389], [4.944, 7.795, 9.178], [5.75, 8.758, 8.206], [9.016, 5.047, 7.427], [2.831, 7.26, 6.372], [1.822, 2.237, 11.196], [0.625, 8.281, 14.039], [1.318, 0.357, 6.308], [1.547, 7.996, 7.098], [1.589, 3.394, 9.997], [2.127, 3.504, 16.493], [1.425, 4.727, 10.848], [7.268, 7.373, 6.013], [4.265, 6.544, 6.695], [4.827, 9.792, 12.377], [5.257, 3.793, 6.707], [1.049, 0.831, 7.845], [7.434, 6.272, 16.63], [5.643, 7.14, 6.053], [7.098, 10.354, 5.777], [4.675, 2.432, 10.699], [3.915, 8.992, 9.867], [0.276, 7.023, 7.381], [10.268, 10.307, 10.889], [6.056, 1.587, 13.797], [0.257, 2.954, 9.179], [8.124, 0.929, 5.116], [9.798, 7.388, 10.788], [2.223, 4.783, 20.219], [0.458, 1.933, 23.454], [0.459, 7.188, 23.452], [5.711, 3.086, 23.875], [2.333, 10.004, 20.274], [2.06, 3.492, 18.625], [9.212, 8.338, 23.877], [9.209, 9.773, 22.348], [0.697, 0.579, 19.704], [9.948, 3.577, 15.893], [2.203, 8.336, 23.878], [7.458, 7.19, 23.457], [7.458, 0.684, 21.867], [3.958, 0.684, 21.865], [2.208, 4.522, 22.355], [5.709, 8.337, 23.884], [9.209, 5.896, 23.825], [7.196, 7.72, 17.337], [5.546, 9.925, 20.166], [3.888, 10.113, 18.028], [7.509, 6.089, 19.836], [9.458, 7.385, 13.974], [5.636, 8.775, 18.334], [7.478, 5.238, 17.922], [7.462, 3.41, 22.06], [3.958, 5.935, 21.87], [0.462, 5.927, 21.872], [9.254, 10.342, 20.042], [0.46, 3.401, 22.063], [3.958, 7.186, 23.456], [5.706, 0.646, 23.822], [2.207, 9.771, 22.347], [2.272, 2.01, 19.981], [0.458, 8.651, 22.054], [2.211, 5.894, 23.826], [5.71, 4.526, 22.351], [3.502, 6.664, 13.919], [3.916, 0.841, 19.756], [9.174, 4.906, 20.278], [5.708, 9.774, 22.353], [9.212, 4.524, 22.354], [7.304, 0.804, 19.815], [8.03, 2.371, 18.864], [1.99, 6.534, 16.343], [0.24, 6.182, 19.73], [4.096, 7.451, 17.758], [2.206, 3.083, 23.883], [0.218, 5.334, 14.321], [3.959, 3.409, 22.066], [0.095, 7.236, 17.723], [3.907, 4.825, 18.174], [3.958, 6.138, 19.645], [0.472, 4.765, 18.272], [9.207, 0.643, 23.821], [3.959, 8.658, 22.067], [0.458, 0.677, 21.869], [7.202, 2.589, 16.394], [5.78, 4.789, 20.166], [7.457, 5.936, 21.873], [9.04, 7.42, 19.717], [0.287, 5.548, 16.418], [9.209, 3.085, 23.88], [5.707, 5.895, 23.825], [6.307, 5.725, 15.625], [7.459, 1.94, 23.45], [2.016, 8.145, 17.649], [7.458, 8.658, 22.066], [2.207, 0.641, 23.819], [3.957, 1.936, 23.451], [9.113, 2.189, 17.159], [0.353, 2.069, 18.351], [2.128, 7.209, 19.464], [6.649, 3.515, 14.584], [5.614, 1.956, 19.821], [7.2, 10.082, 18.26], [3.563, 1.161, 15.693], [4.019, 5.905, 15.882], [0.776, 9.721, 18.171], [8.893, 6.357, 15.864], [2.607, 8.686, 13.644], [9.162, 9.014, 18.029], [8.583, 3.727, 13.669], [2.823, 9.154, 15.876], [5.945, 3.472, 18.295], [2.921, 5.813, 11.856], [4.541, 3.646, 15.582], [9.369, 6.683, 12.157], [7.217, 0.03, 15.053], [2.725, 7.966, 11.611], [8.992, 0.384, 16.443], [4.408, 1.381, 12.443], [3.859, 2.313, 17.92]]}, "structure_after_r2SCAN": {"cell_angstrom": [10.5, 10.5, 29.0], "elements": "O O O O O O Si O O O O Si O Si O O O O O O Si Si O O O Si O O Si Si O O Si O O O Si Si O O O Si O Si O Si O O O O O Si Si Si O O Si Si O Si O Si O Si O O O Si O O O Si O Hf Hf O O Hf O Hf Hf O O Hf O O Hf O O O O O Hf Hf Hf O O O O O O Hf O Hf O O O Hf O Hf O Hf Hf Hf O O Hf O O O O O O Hf O O O O O O O O Hf O O O Hf Hf O O Hf Hf O O Y O O O Y O O Lu Y O O Y Y O O Y O O Lu O", "tags": "01110010100100101010101110010100001011001011010001100111001001001101110112221122112222222111111122212222122211122111112121111222112112212122211111111111111111111111", "positions_angstrom": [[5.513, 0.102, 5.429], [9.709, 0.632, 9.759], [1.37, 2.802, 13.52], [5.888, 7.745, 10.577], [1.048, 9.253, 6.192], [4.401, 6.578, 8.317], [4.342, 3.614, 9.624], [0.268, 1.223, 5.388], [6.118, 10.257, 15.576], [9.171, 1.807, 7.374], [7.974, 6.078, 5.26], [4.322, 3.209, 15.722], [6.774, 4.021, 6.238], [9.333, 6.546, 8.001], [10.629, 0.723, 12.359], [2.059, 8.61, 8.506], [9.597, 8.994, 11.355], [5.366, 3.629, 8.319], [9.05, 6.672, 9.588], [2.837, 3.448, 8.879], [5.347, 9.274, 10.91], [8.251, 4.642, 6.038], [4.334, 4.936, 10.575], [8.669, 9.542, 14.284], [6.552, 7.944, 19.185], [6.03, 10.327, 8.443], [4.247, 4.987, 6.275], [6.197, 10.426, 10.079], [10.263, 1.562, 8.526], [2.08, 8.528, 10.142], [8.074, 7.434, 7.447], [4.642, 2.486, 6.02], [9.298, 1.867, 5.754], [9.106, 3.44, 5.316], [1.449, 9.941, 10.612], [2.879, 0.58, 5.928], [4.629, 10.781, 15.797], [10.922, 4.126, 13.77], [4.71, 0.629, 7.902], [7.489, 8.835, 5.333], [2.825, 0.676, 12.894], [4.408, 0.924, 6.312], [0.826, 7.422, 10.254], [1.557, 1.581, 12.459], [7.22, 0.104, 7.389], [4.99, 7.771, 9.184], [5.75, 8.758, 8.206], [9.016, 5.047, 7.427], [2.831, 7.26, 6.372], [1.8, 2.163, 10.982], [1.085, 8.383, 14.175], [1.318, 0.357, 6.308], [1.547, 7.996, 7.098], [1.564, 3.392, 9.933], [2.972, 4.067, 15.857], [1.374, 4.713, 10.78], [7.268, 7.373, 6.013], [4.265, 6.544, 6.695], [5.082, 9.778, 12.38], [5.257, 3.793, 6.707], [1.049, 0.831, 7.845], [8.18, 6.812, 16.095], [5.643, 7.14, 6.053], [7.098, 10.354, 5.777], [4.709, 2.412, 10.669], [3.995, 8.986, 9.883], [0.276, 7.023, 7.381], [10.443, 10.375, 10.975], [6.768, 2.104, 13.377], [0.222, 2.994, 9.102], [8.124, 0.929, 5.116], [9.837, 7.354, 10.797], [2.977, 5.411, 19.594], [1.233, 2.588, 22.827], [1.234, 7.843, 22.825], [6.486, 3.741, 23.248], [3.097, 10.659, 19.665], [2.81, 4.157, 17.98], [9.987, 8.992, 23.25], [9.984, 10.428, 21.721], [1.464, 1.245, 19.097], [10.699, 4.329, 15.434], [2.978, 8.99, 23.251], [8.233, 7.844, 22.83], [8.233, 1.338, 21.24], [4.733, 1.338, 21.238], [2.984, 5.177, 21.728], [6.484, 8.992, 23.257], [9.984, 6.55, 23.198], [7.955, 8.226, 16.88], [6.352, 10.557, 19.533], [4.57, 10.707, 17.456], [8.285, 6.767, 19.211], [9.777, 8.187, 13.57], [6.399, 9.377, 17.756], [8.273, 5.768, 17.354], [8.237, 4.065, 21.433], [4.734, 6.59, 21.243], [1.237, 6.581, 21.245], [10.0, 10.995, 19.4], [1.235, 4.055, 21.436], [4.733, 7.841, 22.829], [6.481, 1.3, 23.195], [2.982, 10.426, 21.72], [3.064, 2.668, 19.343], [1.234, 9.305, 21.427], [2.986, 6.548, 23.199], [6.485, 5.181, 21.724], [4.021, 6.91, 13.557], [4.677, 1.491, 19.136], [9.958, 5.554, 19.644], [6.483, 10.429, 21.726], [9.987, 5.179, 21.727], [8.068, 1.411, 19.176], [8.768, 3.04, 18.337], [2.866, 7.145, 15.917], [1.001, 6.82, 19.073], [4.879, 8.053, 17.274], [2.982, 3.737, 23.256], [1.33, 5.499, 13.641], [4.734, 4.064, 21.439], [0.867, 7.944, 17.091], [4.692, 5.398, 17.605], [4.744, 6.759, 19.059], [1.306, 5.508, 17.536], [9.982, 1.298, 23.194], [4.734, 9.312, 21.44], [1.233, 1.331, 21.242], [7.966, 3.168, 15.812], [6.552, 5.437, 19.555], [8.232, 6.591, 21.246], [9.822, 8.08, 19.093], [1.103, 6.333, 15.628], [9.984, 3.74, 23.253], [6.482, 6.55, 23.198], [7.066, 6.301, 15.064], [8.234, 2.594, 22.823], [2.782, 8.788, 17.161], [8.233, 9.312, 21.439], [2.982, 1.296, 23.192], [4.733, 2.59, 22.824], [9.904, 2.953, 16.677], [1.116, 2.803, 17.832], [2.886, 7.844, 18.945], [7.46, 4.092, 13.899], [6.385, 2.578, 19.238], [7.913, 10.777, 17.505], [4.334, 1.711, 15.03], [4.829, 6.372, 15.434], [1.544, 10.404, 17.591], [9.578, 6.917, 15.241], [3.04, 8.845, 13.388], [9.954, 9.692, 17.336], [9.457, 3.928, 13.187], [3.5, 9.731, 15.372], [6.706, 4.081, 17.72], [2.882, 5.742, 11.935], [5.405, 4.162, 15.014], [9.46, 6.734, 12.218], [7.895, 0.911, 14.912], [2.774, 7.867, 11.502], [9.893, 1.156, 16.02], [4.921, 1.456, 12.443], [4.675, 2.852, 17.294]]}, "run_times": ["melt and quench of 2 cells with the learned potential PET-MAD, 64 runs (164 atoms): 2,551 to 5,134 s each on 4 vCPUs (AMD EPYC, Intel Xeon).", "r²SCAN relaxation, 128 runs (164 atoms): 140 to 786 s each on 16 vCPUs (AMD EPYC, Intel Xeon).", "HSE06 single point, 4 runs (164 atoms): 558 to 772 s each on 16 vCPUs (AMD EPYC)."]}